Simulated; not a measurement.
{"formula": "Sc4AuZnGa2", "space_group": "R-3m", "property": "electric field gradients and quadrupole couplings", "method": {"name": "r²SCAN", "program": "dft", "known_error": "These runs use's own PAW data, which differ from the ground state's."}, "notes": ["The gradients are for atoms at rest. Vzz is the tensor's principal value of largest size. A coupling is the size of eQVzz/h, for the isotope's tabulated quadrupole moment Q (Stone, IAEA, INDC(NDS)-0833, 2021). A site's number counts its element's sites in the structure's order.", "Spin–orbit coupling is left out, which can move the gradients at and beside Au. In our tests it moved some heavy elements' by next to nothing, and Bi's in Bi₂Se₃ by over half."], "caution": "Some of these results are doubtful; see the notes after them.", "values": {"sites": {"Sc1": {"Vzz_1e21_V_per_m2": -0.7, "asymmetry": 0.0, "isotope": "45Sc", "quadrupole_coupling_size_MHz": 3.73, "highest_NQR_line_MHz": 0.798}, "Sc2": {"Vzz_1e21_V_per_m2": 0.73, "asymmetry": 0.0, "isotope": "45Sc", "quadrupole_coupling_size_MHz": 3.9, "highest_NQR_line_MHz": 0.836}, "Au": {"Vzz_1e21_V_per_m2": 3.9, "asymmetry": 0.0, "Vzz_axis": "along c (towards a neighbouring Sc)", "isotope": "197Au", "quadrupole_coupling_size_MHz": 51.5, "highest_NQR_line_MHz": 25.8}, "Zn": {"Vzz_1e21_V_per_m2": -0.43, "asymmetry": 0.0, "isotope": "67Zn", "quadrupole_coupling_size_MHz": 1.27, "highest_NQR_line_MHz": 0.382}, "Ga": {"Vzz_1e21_V_per_m2": -0.22, "asymmetry": 0.0, "isotope": "69Ga", "quadrupole_coupling_size_MHz": 0.902, "highest_NQR_line_MHz": 0.451}}}, "structure": {"cell": {"a": 4.74, "c": 23.256}, "sites": [["Sc", "6c", 0, 0, 0.1247], ["Sc", "6c", 0, 0, 0.3749], ["Au", "3a", 0, 0, 0], ["Zn", "3b", 0, 0, 0.5], ["Ga", "6c", 0, 0, 0.2475]], "relaxed_in": "r²SCAN", "starting_structure": "a calculated one from the Alexandria database"}, "ground_state": {"method": "r²SCAN", "program": "dft", "energy_above_hull_meV_per_atom": 22, "magnetic_order": "none"}, "notes_on_the_results": {"notes": ["By Löwdin's projections in the DFT code, Au's d orbitals hold 9.57 electrons, and dxy + dx²−y² − (dxz + dyz)/2 − dz² is 0.00, with z along the axis of Vzz. These counts move charge from anions to cations, so they compare only between sites with like neighbours, and to about 0.03 electron. A positive imbalance makes Vzz more positive, but uneven p orbitals, which aren't counted, often outweigh it.", "The gradient at Au is less sure than the known error says. Those of linear gold(I) were 11 to 38% too small, and those of square-planar gold(III) up to 1.9 mm/s off, most of all where the measured one is near zero.", "At Sc1, Sc2, Zn and Ga, a coarser mesh of k-points may change the gradient by up to a quarter, or by 0.04 × 10²¹ V/m² where it is small."]}, "run_times": {"this_property": ["r²SCAN single point with electric field gradients (8 atoms, 2,916 k-points): 78 s on 4 vCPUs (Intel Xeon).", "r²SCAN single point with electric field gradients on a coarser k-mesh as a check (8 atoms, 1,372 k-points): 34 s on 4 vCPUs (Intel Xeon).", "r²SCAN single point (8 atoms, 784 k-points): 15 s on 4 vCPUs (AMD EPYC).", "Together these used 8.5 vCPU-minutes."]}}